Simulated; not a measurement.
{"formula": "Y2Co2Ge2C", "space_group": "C2/m", "property": "Bader charges", "method": {"name": "r²SCAN, with Bader's analysis of the density", "program": "our DFT code", "known_error": "In our tests on over 100 crystals, our DFT code's and VASP's mean charges of an element differed by 0.01 e in the median, and by about 0.3 e at most, in perchlorates, where our DFT code's match a calculation with all the electrons."}, "notes": ["A Bader charge is not an oxidation state: in a salt it's usually smaller, and in an alloy it also counts how the atoms share the space.", "Our own script averages the atoms' charges, and gives any maximum of the density on a bond between two like atoms of a non-metal or metalloid to those atoms.", "Electrons between the atoms, as in an electride, count as an atom's unless the density has a maximum there.", "The remaining notes are on the crystal's structure and ground state.", "r²SCAN can give a metal moments that are too large, or that the real one lacks, and can choose the wrong order."], "values": {"mean_charges_e": {"Y": 1.72, "Co": -0.14, "Ge": -0.88, "C": -1.39}, "mean_basin_volumes_Å3": {"Y": 14.9, "Co": 13.5, "Ge": 21.2, "C": 13.1}}, "structure": {"cell": {"a": 10.728, "b": 3.926, "c": 6.833, "beta": 128.71}, "sites": [["Y", "4i", 0.4411, 0, 0.7069], ["Co", "4i", 0.1918, 0, 0.0831], ["Ge", "4i", 0.1624, 0, 0.7061], ["C", "2a", 0, 0, 0]], "relaxed_in": "r²SCAN", "starting_structure": "a calculated one from the Open Quantum Materials Database"}, "ground_state": {"method": "r²SCAN", "program": "our DFT code", "energy_above_hull_meV_per_atom": 0, "magnetic_order": "antiferromagnetic"}, "run_times": {"this_property": ["Our DFT code, r²SCAN single point with Bader charges (14 atoms, 576 k-points, spin-polarised): 65 s on 16 vCPUs (AMD EPYC)."]}}